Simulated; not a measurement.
{"formula": "CrWO4", "space_group": "Cmmm", "property": "a calculation that gave no result", "of": {"calculation": "the spins' linear response", "settings": {"transition": "Curie", "functional": "r2SCAN"}}, "method": {"name": "the spins' linear response, for the crystal as relaxed in r²SCAN+U (U = 1 eV on Cr and 3 eV on W)", "program": "dft"}, "notes": ["The remaining notes are on the crystal's structure and ground state.", "The gap in r²SCAN+U may be too narrow, but a U on Mo or W can also open a gap in a crystal that is really a metal.", "The magnetic orders were compared without spin–orbit coupling, which is strong on W, and can change which is lowest.", "r²SCAN+U can choose the wrong magnetic order, or give one to a crystal that really has none."], "caution": "The crystal's structure or ground state is in some doubt; see the notes after the results.", "structure": {"cell": {"a": 6.372, "b": 6.498, "c": 3.097}, "sites": [["Cr", "2a", 0, 0, 0], ["W", "2c", 0.5, 0, 0.5], ["O", "4h", 0.2002, 0, 0.5], ["O", "4i", 0, 0.3037, 0]], "relaxed_in": "r²SCAN+U (U = 1 eV on Cr and 3 eV on W)", "starting_structure": "a calculated one from the Materials Project"}, "ground_state": {"method": "r²SCAN+U", "program": "dft", "energy_above_hull_meV_per_atom": 12, "magnetic_order": "ferrimagnetic"}, "notes_on_the_results": {"notes": ["The calculation in r²SCAN gave no ordering temperature. The response leaves out the U with which the crystal was relaxed. In this calculation its electrons settled in a metallic state, which is probably not their lowest, so there are no values.", "The remaining notes are on the crystal's structure and ground state.", "The crystal's relaxation began in space group Fmmm with 24 atoms in the primitive cell, and ended within 0.03 Å of the higher symmetry of space group Cmmm.", "The crystal lies 12 meV per atom above another structure of this formula, one from the Materials Project in space group Cmmm too, with much the same sites.", "Against the structure on which the magnetic orders were first compared, the lowest one's relaxation shifts atoms by up to 0.10 Å.", "A U works against bonds between atoms of Mo or W, and favours moments in their place. In this crystal, atoms of Mo or W have moments, and their polyhedra share edges or faces. Not all such neighbours really bond. But if these do, their moments, their couplings and the gap may be false, and a form with shorter bonds may be more stable. An oxide may also seem much more stable than it is: of 36 with such moments, the U lowered the energy above the hull in 28, and by over 100 meV per atom in 11."]}, "run_times": {"this_calculation": ["r²SCAN single point (24 atoms, 81 k-points, spin-polarised, light settings): 5.5 min on 16 vCPUs (Intel Xeon)."]}}